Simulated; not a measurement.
{"molecule": "ReCl4", "what": "The cross section and rate for the ionisation of rhenium tetrachloride by electrons, with its polarisability, in the gas", "formula": "Cl4Re", "about": "Each species is calculated as one molecule in vacuum, in its lowest form found. Molecules are chosen to fill series, and some have never been made.", "series": ["The ions of MCl4, in the gas", "The ions of ReX4, in the gas", "The ions of ReClₙ, in the gas"], "method": {"structure": "The lowest form found of the neutral, a quartet, from starts that the learned potential OrbMol-v2 proposed. It was relaxed in ωB97X-D3(BJ), in PySCF.", "cross_section": "The binary-encounter-Bethe (BEB) model of Kim and Rudd (Phys. Rev. A 50, 3954), a formula with no fitted constant, on the binding and kinetic energies of Hartree–Fock orbitals from PySCF 2.15.1. Those are in def2-TZVP. The level with the largest share (90%) of the orbital that ωB97X-D3(BJ)'s ion lacks is moved to ωB97M-V's vertical ionisation energy, as is any that lies above that, and the others keep Hartree–Fock's energies, which are often too deep. The rates depend strongly on those levels, so they're rougher than the peak. It's the total over all the ions that a collision gives, but leaves out excitation followed by autoionisation. Orbitals of like energies are listed together. Atoms beyond Ne have that basis uncontracted, and SBKJC core potentials, after Huo and Kim (Chem. Phys. Lett. 319, 576). Ionisation from those cores is left out.", "on_G₀W₀'s_levels": "The same sum, on ωB97X-D3(BJ)'s orbitals in that basis, with their binding energies from PySCF's G₀W₀ (density-fitted, by analytic continuation), and with no level moved. Each estimates a band of the photoelectron spectrum, without spin–orbit coupling, though beyond about 20 eV a real band often breaks up into satellites. Levels that DFT puts deeper than 40 eV only keep DFT's energies, and are marked so. A level's make-up is Löwdin's, in the free atoms' orbitals. Each spin has levels of its own, which only roughly stand for the ion's multiplets.", "dipole_and_polarisability": "ωB97M-V without its VV10 term, in PySCF, with all electrons in x2c-TZVPPall and diffuse functions. The polarisability is the electronic part alone, from the dipole in small static fields."}, "checks_against_measurements": ["On 1 measured peak cross section of a transition metal's compound, BEB on Hartree–Fock's levels is off by 0.30 Å² (2.0%), but that is too few to judge. BEB on G₀W₀'s levels is off by 9.7%.", "The rates, and the cross sections away from the peak, aren't checked.", "On 23 measured first photoelectron bands of transition metals' compounds (mostly closed shells), G₀W₀ is off by a mean of 0.25 eV (2.6%) and at most 0.7 eV, which passes the limit of 5% that was set beforehand. Their deeper levels aren't checked.", "On 16 measured polarisabilities (of hydrides, halides, three metallocenes and OsO4), ωB97M-V is off by a mean of 0.31 Å³ (3.6%), which passes the limit of 6% that was set beforehand, as do its trends. It had no case like this one, so this counts as unchecked."], "vertical_ionisation_energy_eV": {"ωB97M-V": 8.94, "PBE0-D3(BJ)": 8.74, "r²SCAN-D4": 8.45, "B2GP-PLYP-D3(BJ)": 8.58, "CCSD(T)": 8.76}, "Hartree–Fock_orbitals_[binding_eV,kinetic_eV,electrons]": [[10.8, 41.1, 1, "moved to the ionisation energy"], [11.5, 38.8, 1], [11.9, 39.5, 1], [12.6, 24.7, 2], [13.0, 24.7, 3], [13.2, 24.0, 1], [13.9, 22.3, 3], [14.2, 22.2, 3], [14.6, 22.4, 2], [14.9, 27.5, 1], [15.5, 28.3, 2], [16.1, 30.1, 2], [16.2, 23.5, 2], [16.9, 39.8, 1], [17.2, 39.2, 1], [17.9, 37.4, 1], [30.0, 16.2, 6], [30.6, 14.5, 2], [59.2, 54.0, 3], [64.5, 53.1, 3], [102.7, 40.1, 1], [106.5, 39.3, 1]], "BEB_cross_section_Å²": {"10 eV": 0.0778, "12 eV": 0.252, "15 eV": 1.44, "20 eV": 5.26, "30 eV": 10.5, "50 eV": 14.9, "70 eV": 15.8, "100 eV": 15.3, "200 eV": 12.1, "500 eV": 7.07, "1000 eV": 4.27}, "its_peak": {"eV": 74, "Å²": 15.8}, "BEB_rate_coefficient_for_Maxwellian_electrons_m³_per_s": {"kT = 2 eV": {"value": 2.5e-16, "with_the_methods'_highest_and_lowest_ionisation_energies": [2.5e-16, 2.8e-16]}, "kT = 3 eV": {"value": 2.4e-15, "with_the_methods'_highest_and_lowest_ionisation_energies": [2.4e-15, 2.5e-15]}, "kT = 5 eV": {"value": 1.8e-14, "with_the_methods'_highest_and_lowest_ionisation_energies": [1.8e-14, 1.8e-14]}, "kT = 10 eV": {"value": 1e-13, "with_the_methods'_highest_and_lowest_ionisation_energies": [1e-13, 1e-13]}}, "on_G₀W₀'s_levels": {"G₀W₀_levels_[binding_eV,kinetic_eV,electrons,make-up]": [[8.8, 44.2, 1, "49% Re 5d, 48% Cl 3p"], [9.5, 44.3, 1, "54% Cl 3p, 45% Re 5d"], [9.7, 44.0, 1, "52% Cl 3p, 45% Re 5d"], [11.7, 25.0, 2, "99% Cl 3p"], [12.0, 25.0, 3, "99% Cl 3p"], [12.3, 24.4, 1, "100% Cl 3p"], [12.8, 22.9, 3, "91% Cl 3p"], [13.1, 22.4, 3, "96% Cl 3p"], [13.5, 22.9, 2, "88% Cl 3p"], [13.6, 28.8, 1, "80% Cl 3p"], [13.9, 32.3, 1, "53% Re 5d, 46% Cl 3p"], [14.2, 29.7, 2, "68% Cl 3p, 28% Re 5d"], [14.5, 25.3, 1, "68% Cl 3p"], [14.6, 31.8, 3, "59% Cl 3p, 36% Re 5d"], [14.8, 23.8, 1, "77% Cl 3p"], [15.2, 28.6, 1, "59% Cl 3p, 32% Re 5d"], [25.3, 16.3, 6, "93% Cl 3s"], [25.8, 14.6, 2, "82% Cl 3s"], [54.2, 53.8, 3, "99% Re 5p", "DFT's"], [56.3, 53.4, 3, "99% Re 5p", "DFT's"], [93.5, 40.4, 2, "98% Re 5s", "DFT's"]], "BEB_cross_section_Å²": {"10 eV": 0.126, "12 eV": 0.553, "15 eV": 2.76, "20 eV": 7.54, "30 eV": 13.6, "50 eV": 18.1, "70 eV": 18.9, "100 eV": 18.1, "200 eV": 14.0, "500 eV": 8.08, "1000 eV": 4.86}, "its_peak": {"eV": 69, "Å²": 18.9}, "BEB_rate_coefficient_for_Maxwellian_electrons_m³_per_s": {"kT = 2 eV": 4.4e-16, "kT = 3 eV": 3.8e-15, "kT = 5 eV": 2.6e-14, "kT = 10 eV": 1.4e-13}, "agreement": "Its first level, at 8.83 eV, is 1% below ωB97M-V's vertical ionisation energy without its spin–orbit shift. Its peak is 19% above that on Hartree–Fock's levels, and its rate at kT = 3 eV is 63% above theirs."}, "in_ωB97M-V": {"dipole_moment_D": 0.0, "mean_polarisability_Å³": 15.1}, "atoms_in_ωB97X-D3(BJ)_Å": "Re 0.000 0.000 0.000; Cl 0.531 -1.884 -1.070; Cl -2.095 0.250 0.727; Cl 0.698 1.279 -1.689; Cl 0.863 0.351 2.028", "run_times": ["ωB97X-D3(BJ) relaxations of a neutral species, with its vibrations, and its single points in four functionals and with spin–orbit coupling, and its ions at that structure, its Hartree–Fock orbitals and its dipole in small fields, in PySCF (5 atoms): 778 s on 8 vCPUs (AMD EPYC).", "ωB97X-D3(BJ) single points of a neutral and its cation, with the neutral's Hartree–Fock orbitals and G0W0 levels, in PySCF (5 atoms): 148 s on 4 vCPUs (AMD EPYC)."]}